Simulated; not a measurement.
{"formula": "Na2U3Se8", "space_group": "C2/m", "property": "band gap", "method": {"name": "HSE06, without phonons or spin–orbit coupling", "program": "dft", "known_error": "We have no test on such magnets, and in our tests on four magnetic dioxides of actinides HSE06 missed the measured gap by 0.3 eV on average."}, "notes": ["The least direct gap is taken within one spin.", "HSE06 with spin–orbit coupling isn't set up here for magnets.", "Spin–orbit coupling, which is left out, splits a partly filled f shell, and may change this gap markedly.", "Coordinates of k are in the reciprocal axes of the conventional cell.", "The remaining notes are on the crystal's structure and ground state.", "A partly filled 5f shell has several states in r²SCAN, and a calculation can end in one that is up to 0.1 eV per atom above the lowest, with another gap and another ranking of the magnetic orders.", "The ground state's moments on uranium are the spins alone, without the orbital moments that spin–orbit coupling brings. The real moments on uranium, and their order, may be quite different, or they may vanish.", "r²SCAN puts the filled 5f levels of uranium too high and the empty ones too low, so the real gap may be much wider than r²SCAN's.", "r²SCAN+rVV10 can choose the wrong magnetic order, or give one to a crystal that really has none."], "caution": "Some of these results are doubtful; see the notes after them.", "values": {"band_gap_eV": 1.12, "gap_type": "indirect", "valence_top_at": "zone-boundary point k = (1, 0, −0.5)", "conduction_bottom_at": "zone-boundary point k = (0.5, 0.5, −0.5)", "least_direct_gap_eV": 1.22, "least_direct_gap_at": "zone-boundary point k = (0.5, 0.5, −0.5)", "band_gap_with_spin_orbit_eV": null}, "structure": {"cell": {"a": 14.121, "b": 8.316, "c": 7.11, "beta": 107.31}, "sites": [["Na", "4i", 0.2713, 0, 0.8564], ["U", "2a", 0, 0, 0], ["U", "4h", 0, 0.2585, 0.5], ["Se", "4i", 0.1107, 0, 0.397], ["Se", "4i", 0.3832, 0, 0.5644], ["Se", "8j", 0.1108, 0.2326, 0.8935]], "relaxed_in": "r²SCAN+rVV10", "starting_structure": "a calculated one from the Alexandria database"}, "ground_state": {"method": "r²SCAN+rVV10", "program": "dft", "energy_above_hull_meV_per_atom": 86, "band_gap_eV": 0.07, "band_gap_with_spin_orbit_eV": 0.0, "magnetic_order": "ferrimagnetic", "kind_of_order_is_decided_in_this_method": false}, "notes_on_the_results": {"notes": ["Both edges belong to the majority spin.", "HSE06's state is the lower of two that were found with the d or f orbitals filled differently, by 4 meV per atom.", "The remaining notes are on the crystal's structure and ground state.", "The magnetic order is undecided, since the lowest states are too close to rank with confidence."]}, "run_times": {"this_property": ["HSE06 single point with band energies, 2 runs (13 atoms, 3×3×3 k-mesh, bands at 6 k-points, spin-polarised): 5.6 to 98 min each on 16 vCPUs.", "PBEsol+U single point, 2 runs (13 atoms, 6 k-points, spin-polarised): 31 to 70 s each on 4 vCPUs (Intel Xeon).", "PBEsol+U search for the lowest filling of the orbitals (13 atoms, 6 k-points, spin-polarised, light settings): 7.4 min on 4 vCPUs (Intel Xeon).", "HSE06 single point with band energies, with its SCF unconverged (13 atoms, 3×3×3 k-mesh, bands at 6 k-points, spin-polarised): 1.8 min on 16 vCPUs (AMD EPYC).", "Together these used 29 vCPU-hours."]}}